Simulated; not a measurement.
{"formula": "Cs2LiLuBi2", "space_group": "Ibam", "property": "Bader charges", "method": {"name": "r²SCAN+rVV10, with Bader's analysis of the density", "program": "our DFT code", "known_error": "In our tests on over 100 crystals, our DFT code's and VASP's mean charges of an element differed by 0.01 e in the median, and by about 0.3 e at most, in perchlorates, where our DFT code's match a calculation with all the electrons."}, "notes": ["A Bader charge is not an oxidation state: in a salt it's usually smaller, and in an alloy it also counts how the atoms share the space.", "Our own script averages the atoms' charges, and gives any maximum of the density on a bond between two like atoms of a non-metal or metalloid to those atoms.", "The values leave out spin–orbit coupling.", "The remaining notes are on the crystal's structure and ground state.", "Without spin–orbit coupling, the gap in r²SCAN+rVV10 of a compound of Pb, Bi or Po can be far wider than the real one, as it is in PbTe and Bi₂Te₃.", "With spin–orbit coupling a gap in r²SCAN+rVV10 is usually too narrow, so it needn't be nearer the real one than the gap without."], "values": {"mean_charges_e": {"Cs": 0.68, "Li": 0.87, "Lu": 1.53, "Bi": -1.88}, "mean_basin_volumes_Å3": {"Cs": 43.2, "Li": 4.7, "Lu": 19.9, "Bi": 62.8}}, "structure": {"cell": {"a": 7.35, "b": 17.489, "c": 7.389}, "sites": [["Cs", "8j", 0.2232, 0.1791, 0], ["Li", "4a", 0, 0, 0.25], ["Lu", "4b", 0.5, 0, 0.25], ["Bi", "8j", 0.2438, 0.4094, 0]], "relaxed_in": "r²SCAN+rVV10", "starting_structure": "a guess, made by putting other elements into another crystal's structure, and relaxing or resizing it with learned potentials"}, "ground_state": {"method": "r²SCAN+rVV10", "program": "our DFT code", "energy_above_hull_meV_per_atom": 0, "magnetic_order": "none"}, "run_times": {"this_property": ["Our DFT code, r²SCAN+rVV10 single point with Bader charges (12 atoms, 75 k-points): 44 s on 4 vCPUs (Intel Xeon)."]}}